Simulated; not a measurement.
{"formula": "K2NaHoCl6", "space_group": "P2_1/c", "property": "refractive index and optical absorption", "method": {"name": "r²SCAN+rVV10 by independent particles, moved to HSE06's gap, without excitons, local fields, phonons or spin–orbit coupling", "program": "our DFT code", "known_error": "We have no test with 4f electrons held in the core, and in our tests on 54 other crystals with direct gaps over 1.2 eV, it missed the refractive index measured below the gap by 3% on average."}, "notes": ["The 4f electrons of Ho are held in the core, so every transition from or to them is missing, and the real crystal can absorb light below these onsets.", "The onsets rest on HSE06's gap, which is too narrow in such halides, and leave out excitons, which lower a real edge and so take back part of that error. In our tests on five, that gap lay from 1.5 eV under the measured edge of absorption to 0.3 above it.", "Coordinates of k are in the reciprocal axes of the conventional cell.", "The remaining notes are on the crystal's structure and ground state.", "Ho is calculated as trivalent, with its 4f electrons held in the core, so their moment and levels are left out. Its PAW file is pslibrary's, regenerated with an added f projector that was set by agreement with VASP.", "The gap in r²SCAN+rVV10 is usually too narrow, but the 4f levels that are left out, above all Pr's and Tb's, can really lie inside a wide gap, and make the real one narrower still."], "caution": "The crystal's structure or ground state is in some doubt; see the notes after the results.", "values": {"refractive_index_at_long_wavelengths": 1.65, "electronic_permittivity": 2.71, "refractive_index_at_589_nm": 1.67, "birefringence_at_long_wavelengths": 0.003, "birefringence_at_589_nm": 0.003, "abbe_number": 46, "onset_of_direct_absorption_at_1_per_μm_eV": 7.06, "onset_above_band_gap_eV": 0.03, "onset_of_direct_absorption_at_10_per_μm_eV": 7.14, "direct_absorption_at_589_nm_per_μm": 0, "efficiency_of_an_ideal_solar_cell_0.5_μm_thick_by_direct_absorption_percent": 0.0}, "structure": {"cell": {"a": 7.079, "b": 7.51, "c": 12.379, "beta": 124.17}, "sites": [["K", "4e", 0.2231, 0.0758, 0.7491], ["Na", "2a", 0, 0, 0], ["Ho", "2d", 0.5, 0, 0.5], ["Cl", "4e", 0.1491, 0.1892, 0.4505], ["Cl", "4e", 0.2649, 0.7059, 0.4488], ["Cl", "4e", 0.3561, 0.0258, 0.255]], "relaxed_in": "r²SCAN+rVV10", "starting_structure": "a calculated one from the Alexandria database"}, "ground_state": {"method": "r²SCAN+rVV10", "program": "our DFT code", "energy_above_hull_meV_per_atom": 9, "magnetic_order_without_4f_moments": "none"}, "notes_on_the_results": {"notes": ["Every transition is moved up by 0.92 eV, which makes the least direct gap 7.04 eV, as in HSE06. That is also its band gap, to within 0.02 eV.", "The transition across r²SCAN+rVV10's least direct gap, at the zone-boundary point k = (0.5, 0, 0), is forbidden or nearly so: its Kane energy 2|p|²/m is under 0.01 eV. The first transition at that point whose mean Kane energy is 1 eV or more lies 0.18 eV higher. But absorption is strong just above that gap, so the transition across the least direct gap doesn't describe the edge.", "The polarisations' onsets lie close together: their spread, from where one reaches 1 per μm to where all do, is 0.05 eV.", "Up to 14 eV, the mean ε₂, smoothed by 0.1 eV, has peaks of 4.4 at 7.4 eV and 4.6 at 10.3 eV.", "The remaining notes are on the crystal's structure and ground state.", "Learned potentials relaxed some other structures of this formula and put them higher, and DFT didn't calculate them, so one may still be lower."]}, "run_times": {"this_property": ["Our DFT code, HSE06 single point with band energies (20 atoms, 12 k-points, bands at 6 k-points): 2.6 min on 16 vCPUs (Intel Xeon).", "Our DFT code, r²SCAN+rVV10 single point with independent-particle optics (20 atoms, 36 k-points, 18-point k-mesh for the optics, 196 bands, k·p interpolation between the k-points): 37 s on 16 vCPUs (Intel Xeon).", "Our DFT code, r²SCAN+rVV10 single point with independent-particle optics (20 atoms, 36 k-points, 1 k-point for the optics, 71 empty bands): 23 s on 16 vCPUs (Intel Xeon).", "Together these used 57 vCPU-minutes."]}}